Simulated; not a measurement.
{"formula": "MnFeCuGe2", "space_group": "Pmma", "property": "electric field gradients and quadrupole couplings", "method": {"name": "r²SCAN", "program": "dft", "known_error": "In our tests on 74 crystals, none a known magnet or with a U, 83 quadrupole couplings lay typically 10% from the measured ones, but small ones can be far off, and in four salts with nearly degenerate d orbitals Fe's Mössbauer splittings were mostly 1.6 to 3 times too large."}, "notes": ["The gradients are for atoms at rest. Vzz is the tensor's principal value of largest size. A coupling is the size of eQVzz/h, for the isotope's tabulated quadrupole moment Q (Stone, IAEA, INDC(NDS)-0833, 2021). A site's number counts its element's sites in the structure's order.", "The gradients are those of the magnetic state, whose order, uneven filling of the orbitals or slight distortion can give a site a gradient or an asymmetry that the structure's symmetry forbids. Where it makes a site's atoms differ, the largest is given. An NQR line leaves out the hyperfine field of that order, which would split it.", "The remaining notes are on the crystal's structure and ground state.", "r²SCAN puts the magnetic metals Cr, Fe and Co too low in energy beside many of their compounds, so one that has been made can seem unstable, most of all where that element is among its competing phases.", "r²SCAN can give a metal moments that are too large, or that the real one lacks, and can choose the wrong order."], "caution": "Some of these results are doubtful; see the notes after them.", "structure": {"cell": {"a": 5.078, "b": 4.032, "c": 6.786}, "sites": [["Mn", "2a", 0, 0, 0], ["Fe", "2e", 0.25, 0, 0.3333], ["Cu", "2d", 0, 0.5, 0.5], ["Ge", "2e", 0.25, 0, 0.6843], ["Ge", "2f", 0.25, 0.5, 0.1303]], "relaxed_in": "r²SCAN", "starting_structure": "a calculated one, made by putting other elements into a structure from the Materials Project or the Crystallography Open Database and relaxing it with the learned potential PET-OMat"}, "values": {"sites": {"Mn": {"Vzz_1e21_V_per_m2": 5.8, "asymmetry": 0.82, "isotope": "55Mn", "quadrupole_coupling_size_MHz": 46.2, "highest_NQR_line_MHz": 12.6}, "Fe": {"Vzz_1e21_V_per_m2": 4.08, "asymmetry": 0.61}, "Cu": {"Vzz_1e21_V_per_m2": 2.83, "asymmetry": 0.03, "Vzz_axis": "at 81° to its shortest bond (to Cu)", "isotope": "63Cu", "quadrupole_coupling_size_MHz": 15.1, "highest_NQR_line_MHz": 7.54}, "Ge1": {"Vzz_1e21_V_per_m2": 13.8, "asymmetry": 0.71, "isotope": "73Ge", "quadrupole_coupling_size_MHz": 65.3, "highest_NQR_line_MHz": 10.4}, "Ge2": {"Vzz_1e21_V_per_m2": -14.6, "asymmetry": 0.26, "isotope": "73Ge", "quadrupole_coupling_size_MHz": 69.1, "highest_NQR_line_MHz": 11.5}}}, "ground_state": {"method": "r²SCAN", "program": "dft", "energy_above_hull_meV_per_atom": 72, "magnetic_order": "ferromagnetic"}, "notes_on_the_results": {"notes": ["Among the atoms of Cu, Vzz lies along 2 different directions.", "By Löwdin's projections, Cu's d orbitals hold 9.72 electrons, and dxy + dx²−y² − (dxz + dyz)/2 − dz² is −0.03, with z along the axis of Vzz. These counts move charge from anions to cations, so they compare only between sites with like neighbours, and to about 0.03 electron. A positive imbalance makes Vzz more positive, but uneven p orbitals, which aren't counted, often outweigh it.", "At Mn, Fe, Ge1 and Ge2, a coarser mesh of k-points may change the gradient by up to a quarter, or by 0.04 × 10²¹ V/m² where it is small.", "Where the asymmetry is near 1, Vzz's sign and axis say little."]}, "run_times": {"this_property": ["r²SCAN single point with electric field gradients, 2 runs (10 atoms, spin-polarised): 71 s (1,344 k-points) and 2.5 min (2,808 k-points) on 16 vCPUs (AMD EPYC).", "r²SCAN single point (10 atoms, 672 k-points, spin-polarised): 63 s on 16 vCPUs (AMD EPYC).", "Together these used 75 vCPU-minutes."]}}